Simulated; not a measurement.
{"formula": "Sr3Cu2Ga4", "space_group": "C2/m", "property": "surface energy and work function", "of": {"face": "(1 0 0)", "terminations": ["Cu, with Ga at 0.65 Å beneath it as cut", "Sr, with Ga at 0.60 Å beneath it as cut"]}, "method": {"name": "r²SCAN on a slab", "program": "dft", "known_error": "In our r²SCAN tests, work functions were 0.2 eV too low on average and up to 0.7 (37 faces of 16 crystals), and five elements' mean surface energies within 21% of measurement; compounds' are untested."}, "notes": ["The surface stress is rough: in our test on one face of a metal, it went from 0.8 to 1.9 N/m with the mesh and the thickness.", "The cut breaks 21.1 Sr–Ga (3.35 to 3.40 Å), 10.5 Sr–Cu (3.34 to 3.42 Å) and 2.6 Cu–Ga (2.49 Å) bonds per nm², for the two new faces together.", "The slab's two sides differ, so its energy and stress are their means, and any pair of numbers is in the order of the terminations.", "The slab is bare and stoichiometric. A learned potential (PET-OMat) chose its cut and starting positions, from which r²SCAN relaxed it, with its middle held. A reconstruction may have been missed, and no other thickness was tried."], "caution": "Some of these results are doubtful; see the notes after them.", "structure": {"cell": {"a": 11.779, "b": 4.293, "c": 8.832, "beta": 99.16}, "sites": [["Sr", "2a", 0, 0, 0], ["Sr", "4i", 0.3307, 0, 0.3341], ["Cu", "4i", 0.3888, 0, 0.7225], ["Ga", "4i", 0.0557, 0, 0.3875], ["Ga", "4i", 0.2787, 0, 0.9413]], "relaxed_in": "r²SCAN", "starting_structure": "a calculated one from the Alexandria database", "slab": {"atoms": 18, "thickness_A": 11.6, "surface_cell": {"a": 4.29, "b": 8.83, "gamma": 90.0}}}, "values": {"mean_surface_energy_J_per_m2": 0.84, "work_function_eV": [3.59, 2.72], "mean_tensile_surface_stress_averaged_over_directions_N_per_m": 0.0, "outer_atoms_move_out_from_slab_middle_A": [{"Cu": -0.35}, {"Sr": -0.2}]}, "ground_state": {"method": "r²SCAN", "program": "dft", "energy_above_hull_meV_per_atom": 51, "magnetic_order": "antiferromagnetic"}, "notes_on_the_results": {"notes": ["The slab loses the crystal's weak moments, of up to 0.06 μB, so its energy is counted from the crystal without them. A run can lose moments even where they would lower its energy, so a slab with moments may be lower.", "Another cut of this face gives 0.8 J/m².", "The remaining notes are on the crystal's structure and ground state.", "Only some starts reach its moments, and DFT often gives such a metal moments that the real one lacks, so this one's may not be real."]}, "run_times": {"this_property": ["The learned potential PET-OMat, first guess at the structure, which DFT may not use (9 atoms): 13 s on 4 vCPUs (AMD EPYC).", "The learned potential PET-OMat, screening and relaxations of candidate slabs, 3 runs (at most 96 atoms): from 43 s (1 face) to 5.4 min (15 faces) on 16 vCPUs (AMD EPYC), summing to 6.9 min.", "r²SCAN relaxation in a fixed cell, 7 runs (spin-polarised, cell with vacuum): from 2.6 min (18 atoms, 81 k-points, 4 steps) to 13 min (36 atoms, 18 k-points, 9 steps) on 16 vCPUs (Intel Xeon), summing to 40 min.", "r²SCAN single point, 12 runs: from 63 s (9 atoms, 1,092 k-points) to 16 min (36 atoms, 39 k-points, spin-polarised, cell with vacuum) on 16 vCPUs, summing to 76 min.", "Together these used 33 vCPU-hours.", "These runs were for 6 cuts of its faces together."]}}